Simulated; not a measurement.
{"formula": "CaY2", "space_group": "P-3m1", "property": "altermagnetism and spin splitting", "method": {"name": "r²SCAN", "program": "dft", "known_error": "Its classing of a given order agreed with a second analysis for all 137 antiferromagnets in our tests, so it is as sure as the calculated order and structure."}, "notes": ["The remaining notes are on the crystal's structure and ground state.", "r²SCAN can give a metal moments that are too large, or that the real one lacks, and can choose the wrong order."], "caution": "The crystal's structure or ground state is in some doubt; see the notes after the results.", "values": {"is_altermagnet": false, "largest_spin_moment_within_a_sphere_μB": 0.09}, "structure": {"cell": {"a": 3.684, "c": 9.226}, "sites": [["Ca", "1a", 0, 0, 0], ["Y", "2d", "1/3", "2/3", 0.3469]], "relaxed_in": "r²SCAN", "starting_structure": "a calculated one from the Alexandria database"}, "ground_state": {"method": "r²SCAN", "program": "dft", "energy_above_hull_meV_per_atom": 74, "magnetic_order": "antiferromagnetic"}, "notes_on_the_results": {"notes": ["In the calculated order, spins are parallel out to 7.37 Å, and opposed in all of the Ca–Ca pairs at 9.23 Å and in none at 9.75 Å. The real crystal's pattern can be another.", "It isn't an altermagnet, since a translation takes one spin's atoms to the other's, which makes the two spins' bands the same at every k-point. None of the orders that were searched is one.", "The remaining notes are on the crystal's structure and ground state.", "Another structure of this formula, one built by analogy in space group C2/m, lies 21 meV per atom below the crystal."]}}